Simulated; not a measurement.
{"formula": "Rb2Cu2Mo3O12", "space_group": "C2/c", "property": "Bader charges", "method": {"name": "r²SCAN+U (U = 3 eV on Cu and 2.7 eV on Mo), with Bader's analysis of the density", "program": "our DFT code", "known_error": "In our tests on over 100 crystals, our DFT code's and VASP's mean charges of an element differed by 0.01 e in the median, and by about 0.3 e at most, in perchlorates, where our DFT code's match a calculation with all the electrons."}, "notes": ["Sites are numbered by element in the order of the structure's list, and are given only where an element's atoms differ by 0.05 e or more.", "A Bader charge is not an oxidation state: in a salt it's usually smaller, and in an alloy it also counts how the atoms share the space.", "Our own script averages the atoms' charges, and gives any maximum of the density on a bond between two like atoms of a non-metal or metalloid to those atoms.", "The remaining notes are on the crystal's structure and ground state.", "In our tests on ten oxides and oxychlorides of divalent Cu, the gap in r²SCAN with a U missed measured ones by 0.4 eV on average, and was from 1.0 too narrow to 0.4 too wide.", "r²SCAN+U can choose the wrong magnetic order, or give one to a crystal that really has none."], "caution": "The crystal's structure or ground state is in some doubt; see the notes after the results.", "structure": {"cell": {"a": 28.11, "b": 5.094, "c": 19.339, "beta": 107.32}, "sites": [["Rb", "4c", 0.25, 0.25, 0], ["Rb", "4e", 0, 0.2109, 0.25], ["Rb", "8f", 0.1832, 0.3086, 0.2779], ["Cu", "8f", 0.0764, 0.2323, 0.4542], ["Cu", "8f", 0.0984, 0.2679, 0.0483], ["Mo", "8f", 0.0157, 0.2349, 0.5741], ["Mo", "8f", 0.1128, 0.268, 0.8669], ["Mo", "8f", 0.1816, 0.2493, 0.6119], ["O", "8f", 0.0055, 0.4536, 0.8745], ["O", "8f", 0.0414, 0.0625, 0.984], ["O", "8f", 0.0533, 0.4305, 0.5283], ["O", "8f", 0.052, 0.0132, 0.6332], ["O", "8f", 0.0817, 0.0388, 0.3717], ["O", "8f", 0.084, 0.4298, 0.787], ["O", "8f", 0.1166, 0.4713, 0.9458], ["O", "8f", 0.1393, 0.0311, 0.5486], ["O", "8f", 0.1504, 0.4479, 0.1193], ["O", "8f", 0.1734, 0.2037, 0.8659], ["O", "8f", 0.2043, 0.1211, 0.6987], ["O", "8f", 0.2329, 0.3017, 0.5811]], "relaxed_in": "r²SCAN+U (U = 3 eV on Cu and 2.7 eV on Mo)", "starting_structure": "a calculated one from the Materials Project"}, "values": {"mean_charges_e": {"Rb": 0.91, "Cu": 1.3, "Mo": 2.74, "O": -1.05}, "charges_of_unlike_sites_e": {"O1": -0.94, "O2": -1.16, "O3": -1.14, "O4": -0.91, "O5": -1.11, "O6": -0.97, "O7": -1.12, "O8": -1.12, "O9": -1.09, "O10": -1.03, "O11": -1.01, "O12": -1.01}, "mean_basin_volumes_Å3": {"Rb": 27.8, "Cu": 9.9, "Mo": 10.9, "O": 17.4}}, "ground_state": {"method": "r²SCAN+U", "program": "our DFT code", "energy_above_hull_meV_per_atom": 13, "magnetic_order": "antiferromagnetic", "kind_of_order_is_decided_in_this_method": false}, "notes_on_the_results": {"notes": ["The basins leave out 4% of the cell, where the density is under 0.001 electrons per bohr³.", "The remaining notes are on the crystal's structure and ground state.", "The magnetic order is undecided, since the lowest states are too close to rank with confidence.", "The gap depends on the order: in r²SCAN+U and on the same k-points, another state, with a net moment of 1.0 μB per formula unit, has a gap that is 0.10 eV narrower."]}, "run_times": {"this_property": ["Our DFT code, r²SCAN+U single point with Bader charges (76 atoms, 40 k-points, spin-polarised): 16 min on 16 vCPUs (Intel Xeon)."]}}